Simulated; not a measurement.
{"formula": "CoZrSbO6", "space_group": "P4_2nm", "property": "refractive index and optical absorption", "method": {"name": "r²SCAN+U by independent particles, moved to HSE06's gap, without excitons, local fields, phonons or spin–orbit coupling", "program": "dft", "known_error": "We have no test on magnets, and in our tests on 54 other crystals with direct gaps over 1.2 eV, it missed the refractive index measured below the gap by 3% on average."}, "notes": ["In a magnet one shift for all transitions is crude, and those within an ion's own shell, which colour many such crystals, are missing. If p, d or f levels of Sb form a band edge, spin–orbit coupling mixes them, which can brighten a weak or forbidden transition, though not one that parity forbids, and can shrink the spread between polarisations.", "The onsets share the error of HSE06's gap. In our tests on 44 magnetic insulators of 3d metals, HSE06 missed the measured gap, mostly an edge of absorption, by 0.7 eV on average, and was usually too wide.", "The remaining notes are on the crystal's structure and ground state.", "In our tests on oxides, the gap in r²SCAN with a U missed measured ones by 0.5 eV on average, and was about as often too wide as too narrow.", "r²SCAN+U can choose the wrong magnetic order, or give one to a crystal that really has none."], "caution": "Some of these results are doubtful; see the notes after them.", "structure": {"cell": {"a": 4.704, "c": 9.405}, "sites": [["Co", "2a", 0, 0, 0], ["Zr", "2a", 0, 0, 0.3307], ["Sb", "2a", 0, 0, 0.6681], ["O", "4c", 0.1878, 0.1878, 0.832], ["O", "4c", 0.2008, 0.2008, 0.5089], ["O", "4c", 0.2029, 0.2029, 0.1654]], "relaxed_in": "r²SCAN+U (U = 2.3 eV on Co)", "starting_structure": "a calculated one from the Alexandria database"}, "values": {"refractive_index_at_long_wavelengths": 2.16, "electronic_permittivity": 4.67, "refractive_index_at_589_nm": 2.27, "refractive_index_at_589_nm_by_polarisation": {"across c": 2.26, "along c": 2.29}, "birefringence_at_long_wavelengths": 0.041, "birefringence_at_589_nm": 0.028, "abbe_number": 12, "onset_of_direct_absorption_at_1_per_μm_eV": 3.02, "onset_above_band_gap_eV": 0.32, "onset_of_direct_absorption_at_10_per_μm_eV": 3.37, "direct_absorption_at_589_nm_per_μm": 0, "efficiency_of_an_ideal_solar_cell_0.5_μm_thick_by_direct_absorption_percent": 4.3}, "ground_state": {"method": "r²SCAN+U", "program": "dft", "energy_above_hull_meV_per_atom": 79, "magnetic_order": "antiferromagnetic", "kind_of_order_is_decided_in_this_method": false}, "notes_on_the_results": {"notes": ["Every transition is moved up by 1.25 eV, which makes the least direct gap 2.82 eV, as in HSE06. The band gap in HSE06 is 2.70 eV, and without phonons nothing is absorbed between the two.", "The transition across r²SCAN+U's least direct gap is forbidden or nearly so: its Kane energy 2|p|²/m is under 0.01 eV. No transition at that point up to 3.0 eV higher has a mean Kane energy of 1 eV.", "Some polarisation reaches 1 per μm at 2.99 eV, and at 3.10 eV all of them do, a spread of 0.12 eV. By axis, it is first reached at 3.08 eV across c and 2.99 eV along c.", "Up to 10 eV, the mean ε₂, smoothed by 0.1 eV, has peaks of 5.3 at 3.9 eV and 5.2 at 7.7 eV.", "Sunlight (AM1.5G) offers 4.0 mA/cm² above the band gap of 2.70 eV, of which a film 500 nm thick on a mirror, with no reflection at its front, absorbs 2.0 by direct transitions. With only the radiative loss of a perfect absorber with that gap, a film's efficiency would be 4.3%.", "The order of its spins splits polarisations that the given structure makes alike, so the spread of the onsets is unsure, and the birefringence may owe something to that order."]}, "run_times": {"this_property": ["HSE06 single point with band energies (36 atoms, 45 k-points, bands at 8 k-points, spin-polarised): 3.8 min on 32 vCPUs (AMD EPYC).", "r²SCAN+U single point with independent-particle optics (36 atoms, 90 k-points, 45-point k-mesh for the optics, 296 bands, k·p interpolation between the k-points, spin-polarised): 3.0 min on 16 vCPUs (AMD EPYC).", "r²SCAN+U single point with independent-particle optics (36 atoms, 90 k-points, 1 k-point for the optics, 89 empty bands, spin-polarised): 2.1 min on 16 vCPUs (AMD EPYC).", "Together these used 3.4 vCPU-hours."]}}